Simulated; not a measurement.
{"formula": "Ba2Pd4AgSn3", "space_group": "P-4m2", "property": "relaxed structure and formation energy", "method": {"name": "r²SCAN", "program": "dft", "known_error": "On alloys and other crystals with few anions or none in our tests, it missed measured formation enthalpies by 0.05 eV per atom and volumes by 1.5% on average. Its competing phases and elements may have used any of our builds. Put on one zero, their energies agreed within 0.13 meV per atom in nine of ten, but about one magnetic run in fifty ended in another state."}, "notes": ["A learned potential took the relaxation's first steps, and DFT finished it. No distortion of lower symmetry was looked for, except any that an order of spins or orbitals brings, so the crystal may be unstable against one.", "The values with spin–orbit coupling rest on a further run, with no atom moved. All the others leave it out.", "The hull is built from a list of measured and predicted phases of these elements, in the same method. Most of those were relaxed by a learned potential and then loosely by DFT, which in a few left the potential's cell as it was.", "In our tests the cohesive energies of 22 transition metals missed by 0.4 eV per atom on average, and a compound carries its elements' errors in proportion.", "The states at the Fermi level are averaged over about 0.1 eV.", "A label such as Pd1 counts that element's sites, in the structure's order.", "The formation energy is relative to bcc Ba, fcc Pd (ferromagnetic in r²SCAN, unlike the real metal; the moments lower that metal by about 10 meV per Pd atom), fcc Ag and grey Sn.", "Our list of phases has no other structure of this formula, so none was compared.", "r²SCAN puts grey tin, the reference for Sn, about 0.1 eV per atom too far below white tin, the metal (against the real difference in Mehl et al., arXiv:2010.07168). So a metal's formation energy can be about 0.1 eV too high for each Sn atom, as our fit to measured intermetallics also finds, with a wide scatter. That changes its energy above the hull only where elemental Sn is a competing phase."], "structure": {"cell": {"a": 4.751, "c": 10.707}, "sites": [["Ba", "2g", 0, 0.5, 0.2519], ["Pd", "1a", 0, 0, 0], ["Pd", "1b", 0.5, 0.5, 0], ["Pd", "2g", 0, 0.5, 0.6313], ["Ag", "1c", 0.5, 0.5, 0.5], ["Sn", "1d", 0, 0, 0.5], ["Sn", "2g", 0, 0.5, 0.8836]], "relaxed_in": "r²SCAN", "before_relaxation": {"source": "a calculated one from the Alexandria database", "space_group": "P-4m2", "cell": {"a": 4.763, "c": 10.901}, "sites": [["Ba", "2g", 0, 0.5, 0.2521], ["Pd", "1a", 0, 0, 0], ["Pd", "1b", 0.5, 0.5, 0], ["Pd", "2g", 0, 0.5, 0.6332], ["Ag", "1c", 0.5, 0.5, 0.5], ["Sn", "1d", 0, 0, 0.5], ["Sn", "2g", 0, 0.5, 0.8829]]}}, "values": {"formation_energy_eV_per_atom": -0.657, "energy_above_hull_meV_per_atom": 21, "cohesive_energy_eV_per_atom": 3.97, "band_gap_eV": 0.0, "states_at_fermi_level_per_eV_per_atom": 0.54, "unenhanced_sommerfeld_coefficient_mJ_per_K2_per_mol_of_atoms": 1.27, "density_g_per_cm3": 8.0, "volume_Å3_per_atom": 24.17, "magnetic_order": "none", "formation_energy_with_spin_orbit_eV_per_atom": -0.653, "band_gap_with_spin_orbit_eV": 0.0, "states_at_fermi_level_with_spin_orbit_per_eV_per_atom": 0.54, "dimensions_of_bonding": 3, "is_polar": false, "nearest_neighbours_Å": {"Pd–Sn": 2.68, "Pd–Ag": 2.76, "Ba–Ag": 3.56}, "neighbours": {"Ba": "2 Ag at 3.56 Å, 7 Sn (2 at 3.56, 4 at 3.66 and 1 at 3.94 Å) and 8 Pd (4 at 3.58 and 4 at 3.59 Å)", "Pd1 and Pd2": "4 Sn at 2.68 Å, 4 Pd at 3.36 Å and 4 Ba at 3.59 Å", "Pd3": "3 Sn (1 at 2.70 and 2 at 2.76 Å), 2 Ag at 2.76 Å and 4 Ba at 3.58 Å", "Ag": "4 Pd at 2.76 Å, 4 Sn at 3.36 Å and 4 Ba at 3.56 Å [distorted cuboctahedron]", "Sn1": "4 Pd at 2.76 Å, 4 Ag at 3.36 Å and 4 Ba at 3.56 Å [distorted cuboctahedron]", "Sn2": "5 Pd (4 at 2.68 and 1 at 2.70 Å) and 5 Ba (4 at 3.66 and 1 at 3.94 Å)"}, "lowest_mixture_of_other_formulas": [{"formula": "BaPd2Sn2", "space_group": "P2_1/m", "share_of_atoms": 0.5, "formation_energy_eV_per_atom": -0.752, "structure_is_from": "OQMD"}, {"formula": "BaPd2Sn", "space_group": "Pmmn", "share_of_atoms": 0.4, "formation_energy_eV_per_atom": -0.755, "structure_is_from": "Alexandria"}, {"formula": "Ag", "share_of_atoms": 0.1}], "energy_above_that_mixture_meV_per_atom": 21}, "notes_on_the_results": {"notes": ["No lower state came from starting with parallel or opposed spins."]}, "run_times": {"relaxation_and_ground_state": ["The learned potential PET-MAD, first guess at the structure, which DFT may not use (10 atoms): 17 s on 4 vCPUs (AMD EPYC).", "r²SCAN single point, 10 runs: from 12 s (10 atoms, 128 k-points, light settings) to 57 s (20 atoms, 64 k-points, spin-polarised, light settings) on 4 vCPUs (AMD EPYC), summing to 4.0 min.", "r²SCAN single point (20 atoms, 64 k-points, spin-polarised, light settings): 39 s on 16 vCPUs (AMD EPYC).", "r²SCAN relaxation (10 atoms, 192 k-points, 4 steps): 13 s on 16 vCPUs (AMD EPYC).", "r²SCAN single point with band energies (10 atoms, 192 k-points, bands at 111 k-points): 19 s on 16 vCPUs (AMD EPYC).", "r²SCAN single point with density of states (10 atoms, 72 k-points, 576-point k-mesh for the density of states): 29 s on 4 vCPUs (AMD EPYC).", "r²SCAN+SOC single point with density of states (10 atoms, 72 k-points, 576-point k-mesh for the density of states): 36 s on 16 vCPUs (AMD EPYC).", "Together these used 48 vCPU-minutes."]}}